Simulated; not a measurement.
{"material": "P6₃/mmc Nb₂GaC(0001) on P4₂/mnm TaO₂(110)", "family": "joints between two conductors", "design": {"substrate": "TaO2", "film": "Nb2GaC", "fit": 1}, "method": "One abrupt interface between two stoichiometric slabs in vacuum, at 0 K, with the film strained to the substrate. Indices are on the axes of each space group's standard setting. Each crystal was relaxed beforehand in r²SCAN+rVV10 in VASP. The learned potential PET-MAD ranked its faces and endings, and with D3 chose the arrangement, and but for magnetic metals and some other magnets set the film's thinning and inner displacements and each slab's far face, which DFT holds as they are. r²SCAN+rVV10 in our DFT code (PAW, 480 eV, dipole correction) relaxed up to 6 Å on each side of the interface, and the same atoms of each slab alone, for up to three pairs of endings. The values are those of the pair with the highest work of separation less the cost of its two cuts, which is the potential's less what the bare slabs gain in DFT.", "check_against_measurements": {"summary": "The works were compared with published values for 30 pairs. The 6 pairs of solid elements, whose values rest on estimated surface energies, were 0.27 J/m² off (root mean square), but the 24 of a metal on a carbide, nitride or boride, mostly measured as liquid drops and then raised by 28% (the median by which the solid metals' calculated surface energies exceed their liquids' measured surface tensions), were 1.3 J/m² too high on average, and their differences hardly beat predicting none (1.15 against 1.26 J/m²). The work functions of 41 faces, nearly all of elements, were 0.31 eV off, and 0.11 eV too low on average. Works between other compounds, and the distance, are unchecked. About a fifth of the library was added after this comparison: most of its magnets, ordered alloys and semimetals, every crystal of over 24 atoms, and those with Pr, Nd or a noble gas.", "properties": {"work of separation": {"bar": "missed, with an error in a change of 1.18 J/m², against a bar of 0.45 and 1.44 for predicting no change", "least_change_taken_as_resolved": "1.45 J/m²"}, "contact potential": {"bar": "missed, with an error in a change of 0.41 eV, against a bar of 0.30 and 0.82 for predicting no change", "least_change_taken_as_resolved": "0.45 eV"}}}, "warnings": ["Nothing tests how far the two crystals would react in time, or whether this interface could be grown. Other faces, endings or oxygen contents can give very different values."], "caution": "Some of these results are doubtful; see the notes after them.", "substrate": {"formula": "TaO2", "space_group": "P4_2/mnm", "lattice_lengths_A": [4.948, 4.948, 2.853], "face": "(110)", "cells_in_the_ending": 1, "outer_planes_before_relaxing": "O, Ta₂O₂ at 1.5 Å", "on_the_relaxed_bare_face": "each element's outermost atom lies at a depth of 0.0 Å for O and 1.1 Å for Ta", "bare_work_function_eV": 4.25}, "film": {"formula": "Nb2GaC", "space_group": "P6_3/mmc", "lattice_lengths_A": [3.126, 3.126, 13.54], "face": "(0001)", "cells_in_the_ending": 1, "outer_planes_before_relaxing": "Nb, C at 1.2 Å, Nb at 2.5 Å", "on_the_relaxed_bare_face": "each element's outermost atom lies at a depth of 0.0 Å for Nb, 1.2 Å for C and 4.6 Å for Ga", "note": "The lattice lengths are the unstrained crystal's, and the bare levels the strained film's.", "bare_work_function_eV": 4.8}, "fit": "12 cells of Nb₂GaC(0001) on 5 of TaO₂(110), with [1-210] along [1-1-2], in 99.8 Å² and 216 atoms; the film is strained by +2.1% and −3.7% in the plane and +0.8% along its normal", "values": {"work_of_separation_J_per_m2": 3.05, "shortest_distance_across_A": 1.97, "contact_potential_eV": 0.55}, "standard_errors": {}, "definitions": {"work_of_separation_J_per_m2": "The energy to part the interface into two relaxed slabs, with the film still strained.", "shortest_distance_across_A": "The shortest distance between an atom of the substrate and one of the film.", "contact_potential_eV": "The film's work function less the substrate's, on the bare faces that join."}, "search": ["the learned potential PET-MAD, with D3's dispersion, relaxed 32 placings of 2 pairs of endings, and has a work of separation of 3.27 J/m² for this one", "TaO₂ ends, before relaxing and in one cell of its face, in O, Ta₂O₂ at 1.5 Å", "Nb₂GaC ends, before relaxing and in one cell of its face, in Nb, C at 1.2 Å, Nb at 2.5 Å"], "other_endings": [], "bonding": "shortest distance across 1.97 Å (Nb–O, the film's atom first); contacts within 1.17 times their covalent radii and 0.7 Å of both atoms' shortest: Nb–O 11.0 per nm² at 1.97–2.51 Å, Nb–Ta 8.0 per nm² at 2.70–3.08 Å", "structure": {"cell_A": [[-5.707, 6.998, 0.0], [-8.56, -6.998, 0.0], [0.0, 0.0, 40.32]], "symbols": "O Ta Ta O O O O Ta Ta O O O O Ta Ta O O O O Ta Ta O O O O Ta Ta O O O O Ta Ta O O O O Ta Ta O O O O Ta Ta O O O O Ta Ta O O O O Ta Ta O O O O Ta Ta O O O O Ta Ta O O O O Ta Ta O O O O Ta Ta O O O O Ta Ta O O O O Ta Ta O O O O Ta Ta O O O O Ta Ta O O O O Ta Ta O O O O Ta Ta O O O Ga Nb C Nb Ga Nb C Nb Ga Nb C Nb Ga Nb C Nb Ga Nb C Nb Ga Nb C Nb Ga Nb C Nb Ga Nb C Nb Ga Nb C Nb Ga Nb C Nb Ga Nb C Nb Ga Nb C Nb Ga Nb C Nb Ga Nb C Nb Ga Nb C Nb Ga Nb C Nb Ga Nb C Nb Ga Nb C Nb Ga Nb C Nb Ga Nb C Nb Ga Nb C Nb Ga Nb C Nb Ga Nb C Nb Ga Nb C Nb", "substrate_atoms": 120, "positions_from_the_learned_potential_A": [[-11.41, 0.0, 7.03], [-5.7, -3.51, 8.6], [-9.98, -0.01, 8.28], [-9.98, 2.08, 8.16], [-4.27, -2.1, 8.14], [-11.41, -0.01, 9.77], [-5.71, -3.5, 10.45], [-11.41, -0.0, 11.91], [-9.99, 3.5, 11.99], [-4.28, -1.51, 11.86], [-9.99, 1.5, 11.85], [-5.71, -3.5, 13.44], [-11.41, 0.0, 13.94], [-5.62, -3.49, 15.5], [-10.2, 0.03, 15.52], [-9.96, 1.97, 15.3], [-4.3, -1.96, 15.4], [-11.45, 0.26, 17.04], [-5.73, -3.69, 17.48], [-11.38, 0.07, 19.18], [-4.16, -3.4, 19.06], [-4.54, -1.53, 18.48], [-9.9, 1.54, 19.33], [-5.93, -3.37, 20.0], [-8.56, 0.0, 7.03], [-8.55, 3.49, 8.6], [-7.13, -0.01, 8.28], [-7.13, 2.08, 8.16], [-7.13, 4.9, 8.14], [-8.56, -0.01, 9.77], [-8.56, 3.5, 10.45], [-8.56, -0.0, 11.91], [-7.13, 3.5, 11.99], [-7.13, 5.49, 11.86], [-7.14, 1.5, 11.85], [-8.56, 3.5, 13.44], [-8.56, 0.0, 13.94], [-8.66, 3.5, 15.46], [-7.2, 0.03, 15.41], [-7.11, 2.08, 15.33], [-7.11, 4.95, 15.44], [-8.56, 0.15, 16.69], [-8.57, 3.35, 17.47], [-8.58, -0.06, 19.29], [-7.2, 3.65, 18.93], [-6.95, 5.5, 18.48], [-7.04, 1.24, 18.88], [-8.17, 2.88, 20.5], [-5.7, 0.0, 7.03], [-5.7, 3.49, 8.6], [-4.27, -0.01, 8.28], [-4.27, 2.08, 8.16], [-4.27, 4.9, 8.14], [-5.7, -0.01, 9.77], [-5.71, 3.5, 10.45], [-5.71, -0.0, 11.91], [-4.28, 3.5, 11.99], [-12.84, -1.51, 11.86], [-4.28, 1.5, 11.85], [-5.71, 3.5, 13.44], [-5.71, 0.0, 13.94], [-5.62, 3.53, 15.41], [-4.19, 0.03, 15.43], [-4.31, 2.0, 15.33], [-4.29, 5.07, 15.48], [-5.72, 0.03, 16.58], [-5.78, 3.34, 17.41], [-5.85, -0.26, 19.4], [-4.28, 2.79, 18.58], [-12.55, -1.72, 18.93], [-4.3, 0.93, 18.74], [-5.54, 3.39, 20.1], [-2.85, 0.0, 7.03], [-11.4, -3.51, 8.6], [-1.42, -0.01, 8.28], [-9.98, -4.92, 8.16], [-9.98, -2.1, 8.14], [-2.85, -0.01, 9.77], [-11.41, -3.5, 10.45], [-2.85, -0.0, 11.91], [-9.99, -3.5, 11.99], [-9.99, -1.51, 11.86], [-1.43, 1.5, 11.85], [-11.41, -3.5, 13.44], [-2.85, 0.0, 13.94], [-11.41, -3.49, 15.45], [-1.21, -0.01, 15.52], [-10.02, -5.05, 15.29], [-9.99, -1.95, 15.45], [-2.81, -0.01, 16.7], [-2.89, 3.26, 17.39], [-2.93, -0.66, 19.37], [-10.64, -2.51, 19.67], [-9.9, -1.25, 18.39], [-1.51, 0.72, 19.64], [-3.05, 2.79, 20.04], [-14.26, 0.0, 7.03], [-8.55, -3.51, 8.6], [-12.83, -0.01, 8.28], [-7.13, -4.92, 8.16], [-7.13, -2.1, 8.14], [-5.7, 6.99, 9.77], [-8.56, -3.5, 10.45], [-5.71, 7.0, 11.91], [-7.13, -3.5, 11.99], [-7.13, -1.51, 11.86], [-7.14, -5.49, 11.85], [-8.56, -3.5, 13.44], [-8.56, -7.0, 13.94], [-8.7, -3.48, 15.4], [-12.84, 0.13, 15.5], [-7.14, -4.89, 15.28], [-7.18, -2.06, 15.43], [-8.51, -6.87, 17.04], [-8.54, -3.83, 17.26], [-14.07, -0.24, 19.25], [-7.38, -3.53, 18.69], [-7.27, -1.55, 18.64], [-7.25, -5.5, 19.42], [-8.91, -3.5, 19.88], [-10.21, -4.69, 33.29], [-8.81, -3.54, 31.17], [-10.48, -2.96, 29.94], [-10.26, -4.72, 28.7], [-8.85, -3.57, 26.52], [-10.22, -4.75, 24.38], [-10.46, -2.93, 23.23], [-8.84, -3.48, 21.94], [-5.93, -1.19, 33.29], [-4.53, -0.04, 31.17], [-6.2, 0.54, 29.94], [-5.98, -1.22, 28.7], [-4.57, -0.08, 26.52], [-5.96, -1.21, 24.38], [-6.19, 0.59, 23.16], [-4.51, -0.06, 21.94], [-7.12, -4.11, 33.29], [-5.72, -2.95, 31.17], [-7.39, -2.38, 29.94], [-7.16, -4.14, 28.7], [-5.76, -2.99, 26.52], [-7.15, -4.16, 24.31], [-7.39, -2.37, 23.15], [-5.71, -2.92, 21.92], [-14.02, -0.03, 33.29], [-12.61, 1.13, 31.17], [-8.58, -5.3, 29.94], [-14.06, -0.05, 28.7], [-12.66, 1.09, 26.52], [-14.07, -0.05, 24.29], [-8.59, -5.3, 23.05], [-12.69, 1.06, 21.72], [-2.84, -0.61, 33.29], [-1.44, 0.54, 31.17], [-3.11, 1.12, 29.94], [-2.88, -0.64, 28.7], [-1.48, 0.51, 26.52], [-2.84, -0.66, 24.33], [-3.07, 1.1, 23.14], [-1.45, 0.47, 21.75], [-9.74, 3.47, 33.29], [-8.33, 4.63, 31.17], [-4.3, -1.8, 29.94], [-9.78, 3.44, 28.7], [-8.38, 4.59, 26.52], [-9.78, 3.42, 24.32], [-4.28, -1.8, 23.13], [-8.39, 4.6, 21.74], [-10.93, 0.56, 33.29], [-9.52, 1.71, 31.17], [-11.2, 2.29, 29.94], [-10.97, 0.53, 28.7], [-9.57, 1.67, 26.52], [-11.0, 0.56, 24.3], [-11.2, 2.26, 23.0], [-9.52, 1.67, 21.69], [-12.12, -2.36, 33.29], [-10.71, -1.21, 31.17], [-12.39, -0.63, 29.94], [-12.16, -2.39, 28.7], [-10.76, -1.24, 26.52], [-12.19, -2.34, 24.34], [-12.44, -0.64, 23.01], [-10.64, -1.12, 21.93], [-6.65, 4.06, 33.29], [-5.24, 5.21, 31.17], [-6.92, 5.78, 29.94], [-6.69, 4.03, 28.7], [-5.29, 5.17, 26.52], [-6.68, 4.04, 24.32], [-6.9, 5.75, 23.01], [-5.25, 5.17, 21.74], [-7.84, 1.14, 33.29], [-6.43, 2.29, 31.17], [-8.11, 2.87, 29.94], [-7.88, 1.11, 28.7], [-6.48, 2.26, 26.52], [-7.88, 1.13, 24.38], [-8.1, 2.85, 23.12], [-6.44, 2.28, 21.86], [-9.03, -1.78, 33.29], [-7.62, -0.62, 31.17], [-9.3, -0.05, 29.94], [-9.07, -1.8, 28.7], [-7.67, -0.66, 26.52], [-9.05, -1.77, 24.39], [-9.26, 0.02, 23.14], [-7.58, -0.57, 21.95], [-4.75, 1.72, 33.29], [-3.34, 2.88, 31.17], [-5.01, 3.45, 29.94], [-4.79, 1.69, 28.7], [-3.39, 2.84, 26.52], [-4.77, 1.69, 24.37], [-5.02, 3.43, 23.09], [-3.26, 2.89, 22.04]], "relaxed_positions_A": [[-11.41, 0.0, 7.03], [-5.7, -3.51, 8.6], [-9.98, -0.01, 8.28], [-9.98, 2.08, 8.16], [-4.27, -2.1, 8.14], [-11.41, -0.01, 9.77], [-5.71, -3.5, 10.45], [-11.41, -0.0, 11.91], [-9.99, 3.5, 11.99], [-4.28, -1.51, 11.86], [-9.99, 1.5, 11.85], [-5.71, -3.5, 13.44], [-11.41, 0.0, 13.94], [-5.67, -3.5, 15.56], [-10.19, 0.07, 15.52], [-9.99, 2.05, 15.33], [-4.3, -2.02, 15.42], [-11.44, 0.22, 17.03], [-5.73, -3.67, 17.48], [-11.37, 0.07, 19.23], [-4.14, -3.43, 18.98], [-4.52, -1.54, 18.47], [-9.93, 1.57, 19.27], [-5.84, -3.32, 19.93], [-8.56, 0.0, 7.03], [-8.55, 3.49, 8.6], [-7.13, -0.01, 8.28], [-7.13, 2.08, 8.16], [-7.13, 4.9, 8.14], [-8.56, -0.01, 9.77], [-8.56, 3.5, 10.45], [-8.56, -0.0, 11.91], [-7.13, 3.5, 11.99], [-7.13, 5.49, 11.86], [-7.14, 1.5, 11.85], [-8.56, 3.5, 13.44], [-8.56, 0.0, 13.94], [-8.49, 3.51, 15.44], [-7.22, -0.04, 15.42], [-7.13, 1.96, 15.32], [-7.15, 5.06, 15.43], [-8.58, 0.11, 16.7], [-8.56, 3.32, 17.45], [-8.6, -0.04, 19.32], [-7.19, 3.68, 18.92], [-6.99, 5.52, 18.43], [-7.04, 1.26, 18.85], [-8.23, 2.91, 20.46], [-5.7, 0.0, 7.03], [-5.7, 3.49, 8.6], [-4.27, -0.01, 8.28], [-4.27, 2.08, 8.16], [-4.27, 4.9, 8.14], [-5.7, -0.01, 9.77], [-5.71, 3.5, 10.45], [-5.71, -0.0, 11.91], [-4.28, 3.5, 11.99], [-12.84, -1.51, 11.86], [-4.28, 1.5, 11.85], [-5.71, 3.5, 13.44], [-5.71, 0.0, 13.94], [-5.83, 3.51, 15.4], [-4.2, 0.05, 15.41], [-4.31, 2.06, 15.41], [-4.31, 4.98, 15.5], [-5.71, -0.0, 16.57], [-5.8, 3.34, 17.41], [-5.87, -0.26, 19.39], [-4.33, 2.71, 18.53], [-12.63, -1.65, 18.91], [-4.29, 0.87, 18.68], [-5.55, 3.36, 20.07], [-2.85, 0.0, 7.03], [-11.4, -3.51, 8.6], [-1.42, -0.01, 8.28], [-9.98, -4.92, 8.16], [-9.98, -2.1, 8.14], [-2.85, -0.01, 9.77], [-11.41, -3.5, 10.45], [-2.85, -0.0, 11.91], [-9.99, -3.5, 11.99], [-9.99, -1.51, 11.86], [-1.43, 1.5, 11.85], [-11.41, -3.5, 13.44], [-2.85, 0.0, 13.94], [-11.34, -3.46, 15.46], [-1.2, 0.04, 15.53], [-10.07, -5.03, 15.3], [-9.98, -1.92, 15.44], [-2.82, 0.02, 16.69], [-2.92, 3.33, 17.43], [-2.94, -0.65, 19.35], [-10.8, -2.52, 19.59], [-9.89, -1.27, 18.43], [-1.5, 0.74, 19.62], [-3.14, 2.75, 20.01], [-14.26, 0.0, 7.03], [-8.55, -3.51, 8.6], [-12.83, -0.01, 8.28], [-7.13, -4.92, 8.16], [-7.13, -2.1, 8.14], [-5.7, 6.99, 9.77], [-8.56, -3.5, 10.45], [-5.71, 7.0, 11.91], [-7.13, -3.5, 11.99], [-7.13, -1.51, 11.86], [-7.14, -5.49, 11.85], [-8.56, -3.5, 13.44], [-8.56, -7.0, 13.94], [-8.68, -3.5, 15.45], [-12.82, 0.03, 15.48], [-7.07, -4.94, 15.3], [-7.12, -2.08, 15.41], [-8.49, -6.86, 17.04], [-8.46, -3.78, 17.29], [-14.08, -0.2, 19.2], [-7.47, -3.49, 18.89], [-7.28, -1.55, 18.65], [-7.23, -5.48, 19.41], [-9.15, -3.6, 19.77], [-10.26, -4.69, 33.27], [-8.85, -3.53, 31.15], [-10.52, -2.96, 29.92], [-10.3, -4.72, 28.68], [-8.9, -3.57, 26.5], [-10.26, -4.73, 24.34], [-10.51, -2.93, 23.19], [-8.89, -3.46, 21.87], [-5.98, -1.19, 33.27], [-4.57, -0.04, 31.15], [-6.24, 0.54, 29.92], [-6.02, -1.22, 28.68], [-4.62, -0.07, 26.5], [-5.99, -1.21, 24.35], [-6.22, 0.58, 23.14], [-4.55, -0.05, 21.91], [-7.16, -4.1, 33.27], [-5.76, -2.95, 31.15], [-7.43, -2.38, 29.92], [-7.21, -4.13, 28.68], [-5.8, -2.99, 26.5], [-7.2, -4.15, 24.28], [-7.44, -2.38, 23.11], [-5.78, -2.94, 21.86], [-14.06, -0.02, 33.27], [-12.65, 1.13, 31.15], [-8.62, -5.29, 29.92], [-14.1, -0.05, 28.68], [-12.7, 1.09, 26.5], [-14.11, -0.04, 24.24], [-8.64, -5.27, 22.99], [-12.7, 1.08, 21.72], [-2.88, -0.61, 33.27], [-1.48, 0.55, 31.15], [-3.15, 1.12, 29.92], [-2.93, -0.63, 28.68], [-1.52, 0.51, 26.5], [-2.89, -0.66, 24.31], [-3.12, 1.12, 23.12], [-1.52, 0.5, 21.76], [-9.78, 3.48, 33.27], [-8.37, 4.63, 31.15], [-4.34, -1.79, 29.92], [-9.82, 3.45, 28.68], [-8.42, 4.59, 26.5], [-9.82, 3.43, 24.3], [-4.33, -1.81, 23.06], [-8.41, 4.58, 21.78], [-10.97, 0.56, 33.27], [-9.56, 1.71, 31.15], [-11.24, 2.29, 29.92], [-11.01, 0.53, 28.68], [-9.61, 1.68, 26.5], [-11.02, 0.57, 24.29], [-11.24, 2.28, 22.98], [-9.52, 1.7, 21.74], [-12.16, -2.36, 33.27], [-10.75, -1.2, 31.15], [-12.43, -0.63, 29.92], [-12.2, -2.38, 28.68], [-10.8, -1.24, 26.5], [-12.21, -2.33, 24.34], [-12.47, -0.61, 23.0], [-10.68, -1.12, 21.89], [-6.69, 4.06, 33.27], [-5.28, 5.21, 31.15], [-6.96, 5.79, 29.92], [-6.73, 4.03, 28.68], [-5.33, 5.18, 26.5], [-6.72, 4.05, 24.3], [-6.95, 5.77, 22.98], [-5.28, 5.17, 21.7], [-7.88, 1.14, 33.27], [-6.47, 2.3, 31.15], [-8.15, 2.87, 29.92], [-7.92, 1.11, 28.68], [-6.52, 2.26, 26.5], [-7.92, 1.14, 24.37], [-8.12, 2.85, 23.1], [-6.45, 2.28, 21.82], [-9.07, -1.77, 33.27], [-7.66, -0.62, 31.15], [-9.34, -0.04, 29.92], [-9.11, -1.8, 28.68], [-7.71, -0.66, 26.5], [-9.09, -1.78, 24.36], [-9.29, 0.03, 23.12], [-7.6, -0.56, 21.92], [-4.79, 1.73, 33.27], [-3.38, 2.88, 31.15], [-5.06, 3.46, 29.92], [-4.83, 1.7, 28.68], [-3.43, 2.84, 26.5], [-4.82, 1.72, 24.35], [-5.05, 3.45, 23.07], [-3.32, 2.92, 22.01]], "largest_force_eV_per_A": 0.076}, "notes_on_the_results": {"warnings": ["The joined cell has rearranged, moving an atom of Ta in TaO₂ by 1.4 Å, and another search could end elsewhere.", "Alone, the slab of TaO₂ has rearranged, moving an atom of O by 1.3 Å. Its bare levels are that slab's, and the work is measured against it."]}, "run_times": ["structure search with the learned potential PET-MAD and D3 (216 atoms): 665 s on 16 vCPUs (AMD EPYC).", "r²SCAN+rVV10 relaxation of a slab in our DFT code, 3 runs (96 to 216 atoms): 42 to 1,056 s each on 16 vCPUs (AMD EPYC, Intel Xeon).", "r²SCAN+rVV10 single point of a slab in our DFT code (216 atoms): 330 s on 60 vCPUs (Intel Xeon).", "r²SCAN+rVV10 single point of a slab in our DFT code, 2 runs (96 to 120 atoms): 116 to 131 s each on 16 vCPUs (AMD EPYC, Intel Xeon)."]}